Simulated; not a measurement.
{"formula": "SrLa4ON4", "space_group": "I4/m", "property": "orbital make-up of the electronic states", "method": {"name": "r²SCAN, with Löwdin's projections of the states", "program": "our DFT code", "known_error": "In our tests on 61 crystals, our DFT code and VASP agreed within 0.05 eV on a centre and 1 point on a share nine times in ten, but another choice of orbitals often changes a share by 10 to 60% of itself, and typically moves a centre by 0.1 eV, or by 0.3 for an early metal's d and 0.7 for a metal's p."}, "notes": ["Our DFT code projects the states on free atoms' orbitals, made orthogonal by Löwdin's method, and our own script averages over energy, so counts and shares are approximate.", "A shell's centre is the mean energy of the middle 80% of its filled states, over all its element's atoms, and its marks are the means around their 10% and 90% points. Its count includes its share of the bonds, so a formally empty shell has one too.", "What a shell has below the lowest energy that is counted, as in the 2s bands of N, O and F, is left out, so its count can be short.", "Energies are from the valence-band top, and states are counted down to −12 eV. A shell may have gaps between its marks, so its centre is a mean and needn't be a level. Weight in a distant band can pull a mark far out, and the centre too.", "The shares of the highest filled and the lowest empty state are means over any states that are degenerate with them. Those within 0.3 eV can differ, since a flatter band nearby can outweigh that state.", "The rest of the states lies in shells that aren't named, such as most elements' outer s, or in no orbital, as between the atoms. Most metals' empty p shells aren't projected on, so their neighbours' counts and shares take in part of that weight.", "The empty d shell of Sr is projected on for the shares, and not for the counts.", "The d shells of Sr and La are wide enough to take in part of the neighbours' states, so their weight in the filled states can be too high.", "The f shell of La is empty in the free atom, so its count is mixed in from other states, and its weight in the filled states depends much on the projection.", "r²SCAN puts the empty f levels of La too low, so their share of the lowest empty states can be too high."], "structure": {"cell": {"a": 8.378, "c": 5.26}, "sites": [["Sr", "2a", 0, 0, 0], ["La", "8h", 0.1967, 0.3998, 0], ["O", "2b", 0, 0, 0.5], ["N", "8h", 0.1035, 0.6848, 0]], "relaxed_in": "r²SCAN", "starting_structure": "a calculated one, made by putting other elements into a structure from the Materials Project or the Crystallography Open Database and relaxing it with the learned potential PET-OMat"}, "values": {"filled_shells": {"La 5d": {"electrons_per_atom": 1.5, "centre_eV": -1.73, "lower_mark_eV": -7.5, "upper_mark_eV": -0.5}, "La 4f": {"electrons_per_atom": 0.2, "centre_eV": -1.1, "lower_mark_eV": -5.1, "upper_mark_eV": -0.4}, "O 2p": {"electrons_per_atom": 5.0, "centre_eV": -2.98, "lower_mark_eV": -3.3, "upper_mark_eV": -2.0}, "N 2p": {"electrons_per_atom": 4.1, "centre_eV": -1.1, "lower_mark_eV": -2.0, "upper_mark_eV": -0.4}}, "shares_within_0.3_eV_of_the_valence_band_top_percent": {"N 2p": 76, "La 5d": 9, "La 4f": 4, "Sr 4d": 2, "O 2p": 1, "the rest": 8}, "shares_within_0.3_eV_of_the_conduction_band_bottom_percent": {"La 5d": 69, "Sr 4d": 18, "N 2p": 9, "La 4f": 3, "the rest": 1}, "shares_of_the_highest_filled_state_percent": {"N 2p": 77, "La 5d": 10, "La 4f": 3, "the rest": 9}, "shares_of_the_lowest_empty_state_percent": {"La 5d": 70, "Sr 4d": 18, "N 2p": 9, "La 4f": 2, "the rest": 1}}, "ground_state": {"method": "r²SCAN", "program": "our DFT code", "energy_above_hull_meV_per_atom": 20, "magnetic_order": "none"}, "notes_on_the_results": {"notes": ["The remaining notes are on the crystal's structure and ground state.", "At its size, the gap in r²SCAN is typically 20 to 40% too narrow, by our tests, and can be under half the real one."]}, "run_times": {"this_property": ["Our DFT code, r²SCAN single point with density of states, 2 runs (10 atoms, 7×7×7 k-mesh, 13×13×13 k-mesh for the density of states): 23 to 26 s each on 16 vCPUs (AMD EPYC).", "Of these, the runs added for the analysis of the shells (methods run: r²SCAN) used 6.1 vCPU-minutes.", "Of these, the runs added for the analysis of the band edges (methods run: r²SCAN) used 6.9 vCPU-minutes.", "A calculation may also rest on runs that weren't added for it."]}}